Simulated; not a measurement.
{"formula": "Rh2CuAl3", "space_group": "Cmmm", "property": "electric field gradients and quadrupole couplings", "method": {"name": "r²SCAN", "program": "dft", "known_error": "In our tests on 74 crystals, 83 quadrupole couplings of various elements lay typically 10% from the measured ones, and within 25% four times in five, though small ones can be far off."}, "notes": ["The gradients are for atoms at rest. Vzz is the tensor's principal value of largest size. A coupling is the size of eQVzz/h, for the isotope's tabulated quadrupole moment Q (Stone, IAEA, INDC(NDS)-0833, 2021). A site's number counts its element's sites in the structure's order."], "caution": "Some of these results are doubtful; see the notes after them.", "structure": {"cell": {"a": 4.211, "b": 12.699, "c": 2.957}, "sites": [["Rh", "4i", 0, 0.3358, 0], ["Cu", "2a", 0, 0, 0], ["Al", "2c", 0.5, 0, 0.5], ["Al", "4j", 0, 0.1678, 0.5]], "relaxed_in": "r²SCAN", "starting_structure": "a calculated one from the Alexandria database"}, "values": {"sites": {"Rh": {"Vzz_1e21_V_per_m2": -2.01, "asymmetry": 0.76}, "Cu": {"Vzz_1e21_V_per_m2": 1.35, "asymmetry": 0.12, "Vzz_axis": "along c", "isotope": "63Cu", "quadrupole_coupling_size_MHz": 7.19, "highest_NQR_line_MHz": 3.6}, "Al1": {"Vzz_1e21_V_per_m2": -2.04, "asymmetry": 0.7, "isotope": "27Al", "quadrupole_coupling_size_MHz": 7.22, "highest_NQR_line_MHz": 2.0}, "Al2": {"Vzz_1e21_V_per_m2": -1.06, "asymmetry": 0.63, "isotope": "27Al", "quadrupole_coupling_size_MHz": 3.76, "highest_NQR_line_MHz": 1.06}}}, "ground_state": {"method": "r²SCAN", "program": "dft", "energy_above_hull_meV_per_atom": 52, "magnetic_order": "none"}, "notes_on_the_results": {"notes": ["By Löwdin's projections, Cu's d orbitals hold 9.72 electrons, and dxy + dx²−y² − (dxz + dyz)/2 − dz² is +0.01, with z along the axis of Vzz. These counts move charge from anions to cations, so they compare only between sites with like neighbours, and to about 0.03 electron. A positive imbalance makes Vzz more positive, but uneven p orbitals, which aren't counted, often outweigh it.", "At Rh, Al1 and Al2, a coarser mesh of k-points may change the gradient by up to a quarter, or by 0.04 × 10²¹ V/m² where it is small."]}, "run_times": {"this_property": ["r²SCAN single point with electric field gradients (6 atoms, 5,100 k-points): 7 s on 16 vCPUs (AMD EPYC).", "r²SCAN single point with electric field gradients (6 atoms, 2,250 k-points): 36 s on 4 vCPUs (Intel Xeon).", "r²SCAN single point (6 atoms, 1,080 k-points): 21 s on 4 vCPUs (Intel Xeon).", "Together these used 5.7 vCPU-minutes."]}}